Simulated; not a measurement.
{"formula": "Na4Al3Si3O12", "space_group": "P-43n", "property": "lattice thermal conductivity", "of": {"temperature_K": 300}, "method": {"name": "the phonons' Boltzmann equation with three-phonon, four-phonon and isotope scattering but none by electrons or spins, and wave-like tunnelling between branches, on forces from r²SCAN", "program": "The DFT code, phono3py 4.13 and FourPhonon 1.3, with our own scripts for the force constants", "known_error": "In our test of r²SCAN near 300 K on 44 crystals that are bonded in three dimensions, it lay typically 13% above single crystals' measured values and 50% above polycrystals', and one in ten was off by a factor of 2. None of those was a metal or a magnet, or held hydrogen."}, "notes": ["The crystal is taken as perfectly ordered, and any mixing of its elements on one kind of site, as in a solid solution, would usually lower the conductivity, and greatly if their masses differ widely.", "The conductivity is a mean over directions, for the perfect lattice as it is at 0 K, whether or not that survives to this temperature.", "The force constants were fitted to the forces in 32 randomly displaced supercells, without the long-range forces of Born charges, which need a gap.", "The forces are those of the ferromagnetic state that was calculated, at 0 K. Heat that the spins carry is left out, and so is their scattering of phonons. That scattering would lower the lattice's part, above all where the spins are disordered.", "In r²SCAN the crystal has no gap, or one of under 0.1 eV. Heat that electrons carry, which is most of a good metal's, is left out, and so is their scattering of phonons. In our test, InAs, InSb and black phosphorus, whose calculated gaps are under 0.1 eV, came within 13% of their measured conductivities. Cu, TiC and θ-TaN came within 15% of the lattice's part in published calculations that have that scattering, but W was 4 times as high. Al was about 2 to 3.5 times as high as published even without it. TiN, HfN, TaC and NbC, which were checked for their high values, were 4 to 9 times as high as published lattice parts.", "The strongest bonds set the cubic forces' share, which says little of a loosely held atom.", "The carriers' medians are weighted by the heat that each mode carries, and that of the free path needn't be the product of the other two. These medians follow whichever modes still carry the heat, so more scattering can raise them.", "Branches are counted from the lowest at each wavevector.", "The phonons' mesh has 125 wavevectors, and a listed mode's share of the heat is that of all its equivalent wavevectors together. The modes nearest Γ also stand for the longer waves that the mesh misses, so their shares, and those of the lowest frequencies, depend on the mesh.", "Tunnelling between branches is in the conductivity, and is left out of the shares of the heat and of the medians.", "The heat capacity and the diffusivity too are the vibrations' alone.", "The supercells' electrons are smeared by 0.2 eV, which weakens any anomaly that comes from the Fermi surface.", "Wavevectors q are in the reciprocal axes of the conventional cell.", "The remaining notes are on the crystal's structure and ground state.", "r²SCAN can choose the wrong magnetic order, or give one to a crystal that really has none."], "caution": "The crystal's structure or ground state is in some doubt; see the notes after the results.", "values": {"conductivity_W_per_m_K": 4.1, "isotopically_pure_conductivity_W_per_m_K": 4.1, "conductivity_in_100_nm_grains_W_per_m_K": 2.6, "frequency_below_which_heat_is_carried_in_100_nm_grains_cm-1": {"50%": 58, "90%": 276}, "percent_of_heat_by_the_lowest_three_branches_in_100_nm_grains": 67, "lattice_thermal_diffusivity_mm2_per_s": 2.3, "isochoric_heat_capacity_MJ_per_m3_K": 1.78, "heat_carriers": {"median_free_path_nm": 62, "median_speed_km_per_s": 3.2, "median_lifetime_ps": 14, "percent_of_heat_capacity_that_carries_half_the_heat": 0.52}, "frequency_below_which_heat_is_carried_cm-1": {"50%": 44, "90%": 152}, "percent_of_heat_by_frequency_cm-1": {"0 to 50": 54, "50 to 100": 32, "100 to 150": 3, "150 to 200": 2, "200 to 250": 1, "250 to 300": 1, "300 to 350": 1, "over 350": 5}, "percent_of_heat_by_branch": {"1": 36, "2": 30, "3": 14, "4": 2, "5": 2, "6": 1, "7 to 132": 15}, "modes_that_carry_the_most_heat": [{"branch": 1, "at": "q = (1/5, 1/5, 0)", "equivalent_wavevectors": 12, "frequency_cm-1": 35, "speed_km_per_s": 3.2, "lifetime_ps": 52, "percent_of_heat": 13.5}, {"branch": 1, "at": "q = (1/5, 0, 0)", "equivalent_wavevectors": 6, "frequency_cm-1": 30, "speed_km_per_s": 3.9, "lifetime_ps": 50, "percent_of_heat": 11.6}, {"branch": 2, "at": "q = (1/5, 0, 0)", "equivalent_wavevectors": 6, "frequency_cm-1": 30, "speed_km_per_s": 3.9, "lifetime_ps": 50, "percent_of_heat": 11.6}, {"branch": 2, "at": "q = (1/5, 1/5, 0)", "equivalent_wavevectors": 12, "frequency_cm-1": 40, "speed_km_per_s": 3.2, "lifetime_ps": 21, "percent_of_heat": 5.5}, {"branch": 3, "at": "q = (1/5, 1/5, 0)", "equivalent_wavevectors": 12, "frequency_cm-1": 58, "speed_km_per_s": 4.9, "lifetime_ps": 8.5, "percent_of_heat": 5.4}, {"branch": 3, "at": "q = (1/5, 0, 0)", "equivalent_wavevectors": 6, "frequency_cm-1": 39, "speed_km_per_s": 4.8, "lifetime_ps": 14, "percent_of_heat": 4.9}, {"branch": 2, "at": "q = (2/5, 1/5, 0)", "equivalent_wavevectors": 24, "frequency_cm-1": 60, "speed_km_per_s": 3.1, "lifetime_ps": 11, "percent_of_heat": 4.2}, {"branch": 2, "at": "q = (1/5, 1/5, 1/5)", "equivalent_wavevectors": 8, "frequency_cm-1": 45, "speed_km_per_s": 3.3, "lifetime_ps": 23, "percent_of_heat": 3.7}], "heat_capacity_weighted_anharmonic_linewidth_percent_of_frequency": 2.5, "cubic_forces_at_classical_thermal_displacements_percent_of_harmonic": 15, "four_phonon_percent_of_heat_carrying_phonons_scattering": 12, "tunnelling_percent_of_conductivity": 14}, "structure": {"cell": {"a": 8.865}, "sites": [["Na", "8e", 0.176, 0.176, 0.176], ["Al", "6c", 0.25, 0.5, 0], ["Si", "6d", 0.25, 0, 0.5], ["O", "24i", 0.0647, 0.3615, 0.6488]], "relaxed_in": "r²SCAN", "starting_structure": "a calculated one from the Materials Project"}, "ground_state": {"method": "r²SCAN", "program": "dft", "energy_above_hull_meV_per_atom": 26, "magnetic_order": "ferromagnetic", "kind_of_order_is_decided_in_this_method": false}, "notes_on_the_results": {"notes": ["The conductivity would be 13% higher without four-phonon scattering, and 1% lower in the relaxation-time approximation.", "Our own correction for the longest sound waves, which phono3py's mesh samples poorly, gives 19% of the conductivity.", "The grains' walls are taken to scatter every phonon. The conductivity in grains includes 0.58 W/(m K) of tunnelling, which was calculated again with the walls' scattering added to the modes' widths.", "Tunnelling isn't calculated again for the mean values without four-phonon scattering and with one isotope of each element, but is held at 0.59 W/(m K).", "By the fitted force constants, the lowest optical mode at Γ is 93 cm⁻¹, with 43% of its kinetic energy on O, 37% on Na and 12% on Al; and the lowest mode of the waves that double the cell, at M, is 64 cm⁻¹, with 46% of its kinetic energy on O, 27% on Na, 16% on Si and 11% on Al. A mode can be low because its atoms are heavy, so these shares needn't show which atom is held most loosely.", "A separate calculation of its harmonic spectrum, by frozen waves, found no imaginary mode at its own wavevectors.", "The remaining notes are on the crystal's structure and ground state.", "The magnetic order is undecided, since a rougher run with opposed spins, which are slight within the atomic spheres, ended near or below parallel spins and wasn't followed up.", "In r²SCAN, a gap as narrow as this crystal's is often half the real one, or less."]}, "run_times": {"this_property": ["Drawing of randomly displaced supercells: 2 s on 4 vCPUs (AMD EPYC).", "r²SCAN single point, 36 runs (spin-polarised): from 58 s (132 atoms, 2×2×2 k-mesh) to 8.5 min (220 atoms, 12 k-points) on 16 vCPUs, summing to 2.1 h.", "phono3py and FourPhonon, phonon Boltzmann transport with three-phonon scattering and randomly sampled four-phonon processes, after a fit of force constants to given forces (44 atoms, 125 three-phonon q-points): 3.1 min on 16 vCPUs (AMD EPYC).", "Together these used 35 vCPU-hours."]}}